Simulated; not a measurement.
{"formula": "Hf", "space_group": "P6_3/mmc", "property": "phonon-limited electrical resistivity", "method": {"name": "Harmonic phonons and their coupling to the electrons by linear response in r²SCAN, without spin–orbit coupling, and then the Boltzmann equation, whose result our own script scales to the converged plasma energy", "program": "dft", "known_error": "In our tests it gave 0.8 to 1.4 times the measured resistivities of 15 elements, and over twice that of Cd."}, "notes": ["The mesh of phonons stands for a supercell 13 Å wide. The electrons' smearing of 0.4 eV, with which the phonons were calculated, can hide a weak charge-density wave. For the sums over the Fermi surface, the phonons and their coupling were interpolated onto a much denser mesh.", "The resistivity that is given without an axis is the inverse of the conductivity's mean over directions, the mean free path is a mean too, and the plasma energy a root mean square.", "The mean free path isn't scaled to the converged plasma energy, and its convergence with the mesh for the Fermi surface wasn't checked. With an eighth of the points on the mesh for the Fermi surface, the resistivity comes out within 1%, and the wire's differs by under 1%. The full mesh's density of states is within 3% of the converged one. The phonons' own mesh wasn't refined.", "In our tests on 20 superconductors, λ in r²SCAN was typically 1.5 times the value inferred from experiment.", "The remaining notes are on the crystal's structure and ground state.", "A crystal with this formula and space group has been made, but this one began from another, predicted structure, and needn't have the same arrangement of atoms."], "caution": "Some of these results are doubtful; see the notes after them.", "values": {"resistivity_300K_microohm_cm": 52, "resistivity_by_axis_300K_microohm_cm": {"a": 52, "c": 53}, "resistivity_rise_300K_percent_per_K": 0.34, "resistivity_77K_microohm_cm": 11, "resistivity_of_8nm_wire_along_best_of_three_axes_300K_microohm_cm": 64, "current_weighted_mean_free_path_300K_nm": 2.2, "drude_lifetime_300K_fs": 4.9, "electronic_thermal_conductivity_by_wiedemann_franz_300K_W_per_m_K": 14, "plasma_energy_eV": 4.4, "plasma_energy_by_axis_eV": {"a": 4.4, "c": 4.4}, "root_mean_square_fermi_speed_1e6_m_per_s": 0.41, "states_of_both_spins_at_fermi_level_per_eV_per_atom": 1.01, "electron_phonon_coupling_lambda": 0.79, "transport_electron_phonon_coupling": 0.86, "phonon_energy_below_which_half_of_the_transport_coupling_lies_meV": 12, "phonon_energy_below_which_half_of_the_resistivity_at_77K_lies_meV": 11}, "measured": ["Measured on Hf (hcp, P63/mmc): electron–phonon coupling constant 0.41 (by McMillan's formula, from Tc and Debye temperature with mu* = 0.17).", "Measured on Hf (hcp, P63/mmc): resistivity 35.1 μΩ cm (298 K).", "Measured on Hf (hexagonal, P63/mmc): resistivity 32 μΩ cm (single crystal, in the basal plane, 273 K).", "Measured on Hf (hexagonal, P63/mmc): resistivity 32.7 μΩ cm (single crystal, along c, 273 K).", "Measured on Hf (hcp, P63/mmc): resistivity 35.1 μΩ cm (293 K)."], "structure": {"cell": {"a": 3.193, "c": 10.196}, "sites": [["Hf", "2a", 0, 0, 0], ["Hf", "2c", "1/3", "2/3", 0.25]], "relaxed_in": "r²SCAN", "starting_structure": "a calculated one from the Alexandria database"}, "ground_state": {"method": "r²SCAN", "program": "dft", "energy_above_hull_meV_per_atom": 55, "magnetic_order": "none"}, "notes_on_the_results": {"notes": ["In μΩ cm, the resistivity is 1207 times the transport coupling, λ_tr, over the square of the plasma energy in eV, times 0.98 for how fully 300 K excites the phonons, and times 0.99 for the rest: the current favours the states that scatter least, and the bands change within kT of the Fermi level. The rise with temperature and the value at 77 K are by Ziman's formula, which at 77 K lay 10 to 80% above the full Boltzmann equation in our tests.", "The mean free path is so short that a real crystal's resistivity would begin to saturate, below the value given. The wire is a square one along a, the best of three directions at right angles, whose walls scatter every electron diffusely. Wires in other directions may differ: in our two tests on cubic metals, they gave up to 7% more in NiAl, and about twice as much in ReO₃.", "The remaining notes are on the crystal's structure and ground state.", "Another structure of this formula, a measured one (COD 1539076) in space group P6_3/mmc too but with its atoms arranged differently, lies 55 meV per atom below the crystal."]}, "run_times": {"this_property": ["r²SCAN single point (4 atoms, 147 k-points): 5 s on 4 vCPUs (AMD EPYC).", "r²SCAN relaxation (4 atoms, 576 k-points, 4 steps): 13 s on 4 vCPUs (AMD EPYC).", "r²SCAN relaxation (4 atoms, 3,087 k-points, 4 steps): 10 s on 16 vCPUs (AMD EPYC).", "r²SCAN DFPT electron–phonon coupling with its ground state, Boltzmann resistivity and Eliashberg equations (4 atoms, 864 k-points, 32-point q-mesh, 10,976-point fine k- and q-mesh): 4.0 min on 60 vCPUs (AMD EPYC).", "Together these used 4.0 vCPU-hours."]}}